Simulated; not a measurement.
{"formula": "Ag2CdSnS4", "space_group": "Pmn2_1", "property": "Bader charges", "method": {"name": "r²SCAN+rVV10, with Bader's analysis of the density", "program": "our DFT code", "known_error": "In our tests on over 100 crystals, our DFT code's and VASP's mean charges of an element differed by 0.01 e in the median, and by about 0.3 e at most, in perchlorates, where our DFT code's match a calculation with all the electrons."}, "notes": ["A Bader charge is not an oxidation state: in a salt it's usually smaller, and in an alloy it also counts how the atoms share the space.", "Our own script averages the atoms' charges, and gives any maximum of the density on a bond between two like atoms of a non-metal or metalloid to those atoms.", "The values leave out spin–orbit coupling.", "The remaining notes are on the crystal's structure and ground state.", "r²SCAN+rVV10 puts Cu's and Ag's filled d levels too high, so such a compound's gap is typically 0.6 to 1.1 eV too narrow, and can close."], "values": {"mean_charges_e": {"Ag": 0.43, "Cd": 0.95, "Sn": 1.59, "S": -0.85}, "mean_basin_volumes_Å3": {"Ag": 22.4, "Cd": 20.3, "Sn": 18.6, "S": 27.5}}, "structure": {"cell": {"a": 7.993, "b": 7.169, "c": 6.752}, "sites": [["Ag", "4b", 0.2461, 0.1727, 0], ["Cd", "2a", 0, 0.3463, 0.4821], ["Sn", "2a", 0, 0.6691, 0.9857], ["S", "2a", 0, 0.3555, 0.8596], ["S", "2a", 0, 0.6725, 0.3424], ["S", "4b", 0.2433, 0.838, 0.8715]], "relaxed_in": "r²SCAN+rVV10", "starting_structure": "a calculated one from the Open Quantum Materials Database"}, "ground_state": {"method": "r²SCAN+rVV10", "program": "our DFT code", "energy_above_hull_meV_per_atom": 8, "magnetic_order": "none"}, "run_times": {"this_property": ["Our DFT code, r²SCAN+rVV10 single point with Bader charges (16 atoms, 96 k-points): 53 s on 4 vCPUs (AMD EPYC)."]}}